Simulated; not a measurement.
{"step": "cyclo[CH(O)CH2CH2CHCHCH2CH2CH]* + O* → cyclo[CCH2CH2CH(O)CHCH2CH2CH]* + OH*", "face": "Rh(111)", "about": "Part of a network of reactions for the thermal atomic layer deposition of Rh on itself. The slab was cut from the crystal at rev-vdW-DF2's lattice (a = 3.811 Å), and is 6.6 Å thick, with its lowest 50% of atoms held. In rev-vdW-DF2's tests of this slab with Cl, CO and an adatom, a finer k-mesh than the energies' moved an energy of adsorption by up to 0.01 eV (0.6%), a wider cell (where the site was the same) by 0.04 eV (2.1%), and more held layers by 0.06 eV (3.0%), where the percentages are of those energies' mean size. The clean slab has no moment in rev-vdW-DF2, but r²SCAN+rVV10 has a magnetic state that is 3 meV an atom lower, which isn't used.", "method": "Plane-wave PAW DFT in our DFT code. rev-vdW-DF2 made the structures and vibrations, from starts that learned potentials proposed, and r²SCAN+rVV10, optB88-vdW and RPBE are single points on those structures. optB88-vdW is close kin to rev-vdW-DF2, so their agreement shows little, and RPBE has no dispersion, so it binds large fragments too weakly. A star marks what is adsorbed. Each fragment is alone in its cell on a clean face, where a film that grows is crowded and rough. Energies are electronic, with no zero-point energy unless they say so. The slab is Rh100, with its lowest 50 atoms held, in a cell of 1.57 nm² by 25 Å, with a dipole correction. Its k-mesh is 2×2 shifted for structures and 3×3 for energies, which are extrapolated from a Gaussian smearing of 0.2 eV. Each energy had a search for lower electronic states. rev-vdW-DF2's also tested for a magnet, and the other methods have spin only where it found one. Wavenumbers are with the slab held still, so by the reduced mass the stretch of a bond to one of its atoms is too low, by up to about half where that atom is much the lighter. Reactants and products are each at their lowest found, and apart, from runs that aren't among those timed here. Atoms count as bonded within 1.22 times the sum of their covalent radii plus 0.1 Å, and hollows of different stacking aren't told apart.", "search": "The learned potential PET-MAD began 18 scans and 40 guesses with the bonds half made, and refined the lowest, which it also tried at 24 other places. Another learned potential climbed from 32 copies of the lowest tops. DFT tried 3 of the lowest paths, and a lower one may exist. Moves between sites and conformers are taken to be faster than the step. One calculator jumped between all these structures, which is the likely cause of any warning on its trajectory's energy.", "known_errors": ["Against 15 barriers of small molecules on Ru, Rh, Ir and NiAl, derived from measurements (three are those of functionals that match molecular beams, one of them RPBE), the mean absolute error was 0.41 eV (46% of the mean size) in rev-vdW-DF2, 0.50 (55%) in r²SCAN+rVV10, 0.35 (39%) in optB88-vdW and 0.16 (18%) in RPBE. On average rev-vdW-DF2 put the 7 from the gas 0.56 eV (77%) too low, the 5 splittings on the surface 0.29 eV (31%) too low and the 3 recombinations 0.28 eV (22%) too high. In rev-vdW-DF2, 29 differences between them of over 0.2 eV (0.87 on average) were 58% off, and 86% had the right sign. So rev-vdW-DF2 missed our pass mark (0.2 eV and 25%, with differences under 50% off and 85% right in sign). RPBE met it. Trends between faces are barely tested. No measured case had a halogen, a precursor or a large ligand, or was on Mo or a silicide.", "A random 162 steps were searched again on PET-MAD alone, about three times as hard and from another seed. In rev-vdW-DF2 its top was over 0.1 eV lower (about 14% of a typical barrier) in 24, and that much higher in 11. Only 10 of the lower ones were converged saddles that lead to the products, and those were at most 0.5 eV lower.", "As a test of the program alone, VASP made r²SCAN+rVV10 single points on the same structures for 1099 steps of smaller fragments without spin. Its barriers differed from our DFT code's by a mean 0.004 eV (0.6% of their mean size), and by at most 0.03."], "outcome": "The top is a saddle that was converged on DFT's forces, with a negative curvature along its mode. DFT relaxations from its two sides gave the structures before and after it. Those could stop at 0.05 eV/Å, so either may be a shelf and no true minimum.", "top_above_the_reactants_eV": {"rev-vdW-DF2": 1.07, "r²SCAN+rVV10": 1.22, "optB88-vdW": 1.16, "RPBE": 1.22, "range": "0.15 eV, 13% of their mean size (0.15 eV without RPBE)"}, "reaction_energy_eV": {"rev-vdW-DF2": -0.16, "r²SCAN+rVV10": -0.2, "optB88-vdW": -0.02, "RPBE": 0.05, "range": "0.25 eV, 233% of their mean size (0.18 eV without RPBE)", "signs": "differ, but only by RPBE's"}, "rates": {"about": "By transition-state theory, at kT/h over the highest in free energy of the top and the two sides, with no tunnelling, diffusion or count of equivalent paths. Where two fragments meet, a constant is per site, and is to be multiplied by both coverages. The adsorbate's atoms vibrate harmonically on a rigid slab, with imaginary modes and those under 50 cm⁻¹ raised to that, which understates the entropy of what is loosely bound.", "°C": [200, 300, 400], "forward": {"rev-vdW-DF2_zero_point_change_to_the_top_eV": -0.22, "rev-vdW-DF2_prefactor_over_the_top_at_300_°C_per_s": "8.3e+12", "log10_rate_constant_per_s": {"rev-vdW-DF2": [3.7, 5.4, 6.6], "r²SCAN+rVV10": [2.1, 4.1, 5.5], "optB88-vdW": [2.8, 4.7, 6.0], "RPBE": [2.1, 4.1, 5.5], "range": [1.6, 1.3, 1.1], "range_without_RPBE": [1.6, 1.3, 1.1]}}, "backward": {"rev-vdW-DF2_zero_point_change_to_the_top_eV": -0.1, "rev-vdW-DF2_prefactor_over_the_top_at_300_°C_per_s": "6.7e+12", "log10_rate_constant_per_s": {"rev-vdW-DF2": [0.7, 2.9, 4.4], "r²SCAN+rVV10": [-1.3, 1.2, 2.9], "optB88-vdW": [1.4, 3.4, 4.8], "RPBE": [1.4, 3.4, 4.9], "range": [2.7, 2.2, 2.0], "range_without_RPBE": [2.7, 2.2, 1.9]}}}, "in_rev-vdW-DF2": {"apart": {"cyclo[CH(O)CH2CH2CHCHCH2CH2CH]*": "O to 2 Rh; C to 1 Rh (×3)", "O*": "O to 3 Rh", "OH*": "O to 3 Rh", "cyclo[CCH2CH2CH(O)CHCH2CH2CH]*": "O to 1 Rh; C to 2 Rh (×2); H to 1 Rh; C to 1 Rh"}, "along_the_path": {"before": {"eV_against_the_top_on_the_structures_mesh": -1.05, "parting_C14–H15_Å": 1.1, "forming_H15–O22_Å": 2.24, "bonded": "O to 2 Rh; C to 1 Rh (×3); H to 1 Rh; O to 3 Rh"}, "top": {"eV_against_the_top_on_the_structures_mesh": 0.0, "parting_C14–H15_Å": 1.38, "forming_H15–O22_Å": 1.27, "bonded": "O to 2 Rh (×2); C to 1 Rh (×3)"}, "after": {"eV_against_the_top_on_the_structures_mesh": -1.19, "parting_C14–H15_Å": 2.96, "forming_H15–O22_Å": 0.98, "bonded": "O to 1 Rh; C to 2 Rh (×2); H to 1 Rh; C to 1 Rh; O to 2 Rh"}}, "at_the_top": {"bonds_to_the_slab_Å": {"O1–Rh(s)": [2.11, 2.14], "C4–Rh(s)": [2.09], "C12–Rh(s)": [2.21], "C14–Rh(s)": [2.04], "O22–Rh(s)": [2.03, 2.04]}, "own_bonds_Å": {"O1–C2": 1.44, "C2–C4": 1.53, "C4–C6": 1.52, "C6–C9": 1.54, "C9–C12": 1.51, "C12–C14": 1.44, "C14–H15": 1.38, "C14–C16": 1.51, "C2–C19": 1.53, "C16–C19": 1.54}, "bader_charge_e": -1.14, "bader_charges_e": {"O1": -0.93, "C2": 0.47, "C4": -0.12, "C6": 0.04, "C9": 0.05, "C12": -0.11, "C14": -0.24, "C16": 0.03, "C19": 0.04, "O22": -0.83}, "work_function_eV": {"clean": 5.42, "with_it": 4.66}, "d_band_centre_of_the_bonded_atoms_when_clean_eV": -1.77, "largest_move_of_a_slab_atom_Å": 0.11, "wavenumbers_cm-1": "1544i 85 104 150 194 205 218 234 265 277 300 304 322 375 393 421 452 472 486 555 619 657 704 740 800 810 817 854 878 944 976 984 1009 1045 1081 1104 1113 1149 1162 1186 1194 1208 1227 1255 1255 1278 1287 1310 1322 1335 1352 1385 1397 1412 1436 2475 2745 2792 2832 2868 2872 2906 2914 2945 2969 2982", "structure_Å": "O1 0.00 0.00 1.72; C2 -0.18 1.06 2.68; H3 -0.98 0.68 3.35; C4 -0.71 2.34 2.04; H5 -1.82 2.15 1.90; C6 -0.67 3.63 2.85; H7 -1.28 4.38 2.29; H8 -1.23 3.47 3.80; C9 0.68 4.29 3.19; H10 0.51 5.37 3.33; H11 1.05 3.92 4.16; C12 1.79 4.10 2.18; H13 2.48 4.98 2.13; C14 2.48 2.85 2.03; H15 3.81 3.21 1.88; C16 2.40 1.68 2.99; H17 2.90 0.82 2.51; H18 3.04 1.93 3.85; C19 1.05 1.20 3.58; H20 1.24 0.22 4.03; H21 0.75 1.86 4.41; O22 4.93 3.72 1.56; Rh(s) -1.29 0.07 0.04; Rh(s) 1.36 0.10 0.07; Rh(s) 0.00 2.48 0.07; Rh(s) 1.39 4.76 0.11; Rh(s) 2.71 2.41 0.05; Rh(s) 5.43 2.43 0.07; Rh(s) 4.14 4.79 0.02"}}, "notes": ["Whatever has over nine atoms other than H is in a wider cell than the rest. Each energy is taken against its own cell's clean slab."], "run_times": ["a search for a fragment's poses with the learned potential PET-MAD (121 atoms): 683 s on 16 vCPUs (AMD EPYC).", "a search for a step's saddles with the learned potential PET-MAD (122 atoms): 2,344 s on 16 vCPUs (Intel Xeon).", "rev-vdW-DF2 search for a saddle and its ends in our DFT code, with the learned potential PET-MAD choosing the steps (122 atoms): 11,354 s on 16 vCPUs (Intel Xeon).", "rev-vdW-DF2 relaxation of a slab in our DFT code (100 atoms): 59 s on 16 vCPUs (AMD EPYC).", "rev-vdW-DF2 single point on a slab in our DFT code, with a search for lower electronic states, 3 runs (100 to 122 atoms): 37 to 1,138 s each on 16 vCPUs (AMD EPYC).", "r²SCAN+rVV10 single point on a slab in our DFT code, with a search for lower electronic states, 2 runs (100 to 122 atoms): 352 to 1,312 s each on 16 vCPUs (AMD EPYC, Intel Xeon).", "optB88-vdW single point on a slab in our DFT code, with a search for lower electronic states, 2 runs (100 to 122 atoms): 75 to 158 s each on 16 vCPUs (AMD EPYC, Intel Xeon).", "RPBE single point on a slab in our DFT code, with a search for lower electronic states, 2 runs (100 to 122 atoms): 57 to 97 s each on 16 vCPUs (AMD EPYC).", "searches for saddles and their ends with a learned potential, and not DFT (122 atoms): 7 s on one shared H100.", "rev-vdW-DF2 force constants of an adsorbate by finite differences in our DFT code, 4 runs (122 atoms): 1,007 to 1,732 s each on 16 vCPUs (AMD EPYC)."]}